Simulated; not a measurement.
{"formula": "C8H17NO8", "space_group": "P-1", "property": "effective masses", "method": {"name": "r²SCAN+rVV10 without spin–orbit coupling or phonons, as the bare bands' conductivity masses, averaged over each edge's carriers at 300 K", "program": "The DFT code and BoltzTraP2 26.3.1"}, "notes": ["A carrier's mass is the harmonic mean over directions.", "The distance to the next band is the least at one k-point, among the states within 0.1 eV of the edge.", "Values are capped at 50 mₑ. A heavier mass is only rough, and the interpolation's noise can make it far too light.", "Coordinates of k are in the reciprocal axes of the conventional cell.", "The remaining notes are on the crystal's structure and ground state.", "In a crystal of molecules, the gap in r²SCAN+rVV10 was typically 35 to 45% narrower than by G₀W₀ in our tests."], "values": {"electron_mass_mₑ": 9.1, "electron_masses_by_direction_mₑ": {"along a": 3.1, "at 16° from b": "over 50", "at 2° from the normal to the ab plane": "over 50"}, "electron_density_of_states_mass_mₑ": 11, "effective_density_of_conduction_states_at_300_K_per_cm3": 9.5e+20, "conduction_bottom_at": "Γ", "distance_to_the_next_conduction_band_eV": 0.39, "hole_mass_mₑ": 5.8, "hole_masses_by_direction_mₑ": {"along a": 2.1, "at 17° from the normal to the ab plane": 25, "at 3° from the normal to the ac plane": "over 50"}, "hole_density_of_states_mass_mₑ": 11, "effective_density_of_valence_states_at_300_K_per_cm3": 9.5e+20, "valence_top_at": "near k = (0.43, −0.04, 0.28)", "distance_to_the_next_valence_band_eV": 0.0}, "structure": {"cell": {"a": 7.583, "b": 8.039, "c": 9.995, "alpha": 98.72, "beta": 106.97, "gamma": 105.23}, "sites": [["C", "2i", 0.0705, 0.171, 0.3892], ["C", "2i", 0.087, 0.7856, 0.5579], ["C", "2i", 0.2269, 0.3467, 0.4069], ["C", "2i", 0.2794, 0.8155, 0.2093], ["C", "2i", 0.2865, 0.5623, 0.0388], ["C", "2i", 0.3109, 0.9264, 0.1037], ["C", "2i", 0.3147, 0.6845, 0.9406], ["C", "2i", 0.3954, 0.3121, 0.3678], ["H", "2i", 0.077, 0.8745, 0.8174], ["H", "2i", 0.1099, 0.5368, 0.3725], ["H", "2i", 0.1388, 0.0959, 0.4591], ["H", "2i", 0.1242, 0.7568, 0.1895], ["H", "2i", 0.1329, 0.4883, 0.0122], ["H", "2i", 0.1677, 0.2935, 0.7004], ["H", "2i", 0.1784, 0.1379, 0.772], ["H", "2i", 0.2399, 0.0274, 0.1097], ["H", "2i", 0.2483, 0.6112, 0.8278], ["H", "2i", 0.2835, 0.4181, 0.521], ["H", "2i", 0.3223, 0.5814, 0.2525], ["H", "2i", 0.351, 0.8944, 0.3206], ["H", "2i", 0.3638, 0.4668, 0.0324], ["H", "2i", 0.4065, 0.8017, 0.5852], ["H", "2i", 0.4673, 0.9915, 0.1284], ["H", "2i", 0.4705, 0.7493, 0.9628], ["H", "2i", 0.5142, 0.7149, 0.2238], ["O", "2i", 0.0028, 0.9336, 0.7539], ["O", "2i", 0.026, 0.6852, 0.4325], ["O", "2i", 0.1473, 0.4469, 0.3168], ["O", "2i", 0.2247, 0.8172, 0.9595], ["O", "2i", 0.2563, 0.2581, 0.7753], ["O", "2i", 0.2609, 0.8503, 0.6407], ["O", "2i", 0.4457, 0.367, 0.2732], ["O", "2i", 0.4818, 0.2211, 0.4486], ["N", "2i", 0.3615, 0.6681, 0.1913]], "relaxed_in": "r²SCAN+rVV10", "starting_structure": "a measured one from the Crystallography Open Database"}, "ground_state": {"method": "r²SCAN+rVV10", "program": "dft", "energy_above_hull_meV_per_atom": 160, "magnetic_order": "none"}, "notes_on_the_results": {"notes": ["Electrons, whose edge lies at Γ: 3.06 mₑ along a, 500 at 16° from b and 3500 at 2° from the normal to the ab plane, with a harmonic mean of 9.12. Their density-of-states mass, with all bands and valleys, is 11.3 mₑ. At the edge's own wavevector, the next band lies 0.51 eV higher. Among the states within 0.1 eV of the edge, that vertical distance falls to about 0.39 eV.", "Holes, whose edge lies at a point near k = (0.43, −0.04, 0.28): 2.14 mₑ along a, 24.8 at 17° from the normal to the ab plane and 110 at 3° from the normal to the ac plane, with a harmonic mean of 5.80. Their density-of-states mass, with all bands and valleys, is 11.3 mₑ. At the edge's own wavevector, the next band lies 0.05 eV lower. Among the states within 0.1 eV of the edge, that vertical distance falls to zero."], "on_the_method": {"known_error": "We have no test on crystals of molecules or on bands as narrow as its electrons' and holes', whose masses depend strongly on the functional, and whose real carriers often hop as small polarons."}}, "run_times": {"this_property": ["r²SCAN+rVV10 single point with band energies, 6 runs (68 atoms, 18 k-points): from 6 s (bands at 1 k-point) to 51 s (bands at 320 k-points) on 16 vCPUs, summing to 2.9 min.", "BoltzTraP2, band interpolation and Boltzmann transport (68 atoms, 7 bands, 573 irreducible k-points): 8 s on 4 vCPUs (AMD EPYC).", "Together these used 47 vCPU-minutes."]}}